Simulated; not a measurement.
{"formula": "CsKCaBr4", "space_group": "I4mm", "property": "band gap", "method": {"name": "HSE06, without phonons or spin–orbit coupling, but for the values that name the coupling", "program": "dft"}, "notes": ["Coordinates of k are in the reciprocal axes of the conventional cell."], "structure": {"cell": {"a": 5.584, "c": 17.28}, "sites": [["Cs", "2a", 0, 0, 0], ["K", "2a", 0, 0, 0.2797], ["Ca", "2a", 0, 0, 0.6384], ["Br", "2a", 0, 0, 0.4717], ["Br", "2a", 0, 0, 0.8027], ["Br", "4b", 0, 0.5, 0.1457]], "relaxed_in": "r²SCAN+rVV10", "starting_structure": "a calculated one from the Alexandria database"}, "values": {"band_gap_eV": 5.37, "gap_type": "indirect", "valence_top_at": "zone-boundary point k = (0.5, 0.5, 0)", "conduction_bottom_at": "Γ", "least_direct_gap_eV": 5.52, "least_direct_gap_at": "Γ", "band_gap_with_spin_orbit_eV": 5.31}, "ground_state": {"method": "r²SCAN+rVV10", "program": "dft", "energy_above_hull_meV_per_atom": 53, "band_gap_eV": 4.78, "magnetic_order": "none"}, "notes_on_the_results": {"notes": ["The gap with spin–orbit coupling is HSE06's, less the 0.06 eV that the coupling takes from the gap in r²SCAN on this structure."], "on_the_method": {"known_error": "In our tests on ten ionic halides to which it gave 4 to 6 eV, HSE06 was 1.1 to 2.6 eV narrower than the measured band gap."}}, "run_times": {"this_property": ["HSE06 single point with band energies (7 atoms, 32 k-points, bands at 3 k-points): 15 s on 16 vCPUs (Intel Xeon).", "r²SCAN single point, 2 runs (7 atoms): 5 s (32 k-points) and 10 s (147 k-points) on 4 vCPUs (Intel Xeon).", "r²SCAN single point with band energies, 2 runs (7 atoms, 32 k-points): 16 s (bands at 14 k-points) and 17 s (bands at 50 k-points) on 4 vCPUs (Intel Xeon).", "r²SCAN+SOC single point with band energies (7 atoms, 32 k-points, with a search for the band edges over many further k-points): 25 s on 16 vCPUs (Intel Xeon).", "Together these used 14 vCPU-minutes.", "Of these, the runs added for a study of the band edges with spin–orbit coupling (methods run: r²SCAN, r²SCAN+SOC) used 9.9 vCPU-minutes.", "A calculation may also rest on runs that weren't added for it."]}}